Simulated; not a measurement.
{"formula": "CaMg2NpO6", "space_group": "R3", "property": "effective masses", "method": {"name": "r²SCAN without spin–orbit coupling or phonons, as the bare bands' conductivity masses, averaged over each edge's carriers at 300 K", "program": "The DFT code and BoltzTraP2 26.3.1"}, "notes": ["A carrier's mass is the harmonic mean over directions.", "The distance to the next band is the least at one k-point, among the states within 0.1 eV of the edge.", "A density-of-states mass is that of one band with both spins which would hold as many carriers.", "The moments are held in their order, which a real crystal may have lost at 300 K. Another order, even of nearly the same energy, can halve or double a heavy mass.", "Values are capped at 50 mₑ. A heavier mass is only rough, and the interpolation's noise can make it far too light.", "In reality an actinide's 5f bands are much changed by spin–orbit coupling and by correlation, which are left out, so the figures for any edge that is made of them are only a rough guide.", "Coordinates of k are in the reciprocal axes of the conventional cell.", "The remaining notes are on the crystal's structure and ground state.", "A partly filled 5f shell has several states in r²SCAN, and a calculation can end in one that is up to 0.1 eV per atom above the lowest, with another gap and another ranking of the magnetic orders.", "The ground state's moments on neptunium are the spins alone, without the orbital moments that spin–orbit coupling brings. The real moments on neptunium, and their order, may be quite different, or they may vanish.", "r²SCAN puts the filled 5f levels of neptunium too high and the empty ones too low, so the real gap may be much wider than r²SCAN's, as it was by 1.5 to 2 eV in our tests of three dioxides.", "With spin–orbit coupling a gap in r²SCAN is usually too narrow, so it needn't be nearer the real one than the gap without.", "r²SCAN can choose the wrong magnetic order, or give one to a crystal that really has none."], "caution": "Some of these results are doubtful; see the notes after them.", "structure": {"cell": {"a": 5.427, "c": 14.563}, "sites": [["Ca", "3a", 0, 0, 0], ["Mg", "3a", 0, 0, 0.2094], ["Mg", "3a", 0, 0, 0.722], ["Np", "3a", 0, 0, 0.5149], ["O", "9b", -0.0022, 0.3173, 0.1155], ["O", "9b", 0.0679, 0.7054, 0.2739]], "relaxed_in": "r²SCAN", "starting_structure": "a calculated one from the Alexandria database"}, "values": {"electron_mass_mₑ": 32, "electron_masses_by_direction_mₑ": {"in the ab plane": 24, "along c": "over 50"}, "electron_density_of_states_mass_mₑ": 22, "effective_density_of_conduction_states_at_300_K_per_cm3": 2.7e+21, "conduction_bottom_at": "zone-boundary point k = (0, 0, 1.5)", "distance_to_the_next_conduction_band_of_its_spin_eV": 0.0, "distance_to_the_conduction_bottom_of_the_other_spin_eV": 0.12, "hole_mass_mₑ": "over 50", "hole_masses_by_direction_mₑ": {"in the ab plane": "over 50", "along c": "over 50"}, "hole_density_of_states_mass_mₑ": 27, "effective_density_of_valence_states_at_300_K_per_cm3": 3.6e+21, "valence_top_at": "zone-boundary point k = (0.5, 0, 0.5)", "distance_to_the_next_valence_band_of_its_spin_eV": 0.76, "distance_to_the_valence_top_of_the_other_spin_eV": 0.7}, "ground_state": {"method": "r²SCAN", "program": "dft", "energy_above_hull_meV_per_atom": 61, "magnetic_order": "ferromagnetic"}, "notes_on_the_results": {"notes": ["Electrons, whose edge lies at the zone-boundary point k = (0, 0, 1.5): 24.0 mₑ in the ab plane and 97 along c, with a harmonic mean of 32.0. Their density-of-states mass, that of one band with both spins which would hold as many carriers as all their valleys do, is 22.5 mₑ. At the edge's own wavevector, the next band of its spin lies 0.09 eV higher. Among the states within 0.1 eV of the edge, that vertical distance falls to zero. The other spin's edge lies about 0.12 eV higher.", "Holes, whose edge lies at the zone-boundary point k = (0.5, 0, 0.5): 50 mₑ in the ab plane and 370 along c, with a harmonic mean of 70. Their density-of-states mass, that of one band with both spins which would hold as many carriers as all their valleys do, is 27.3 mₑ. At the edge's own wavevector, the next band of its spin lies 0.82 eV lower. Among the states within 0.1 eV of the edge, that vertical distance falls to about 0.76 eV. The other spin's edge lies about 0.70 eV lower.", "The gap of these bands, 2.17 eV, is well under HSE06's, 4.11, so their edges may be other states than the real ones, or have other shapes."], "on_the_method": {"known_error": "We have no test on magnets or on bands as narrow as its electrons' and holes', whose masses depend strongly on the functional, and whose real carriers often hop as small polarons."}}, "run_times": {"this_property": ["r²SCAN single point with band energies, 5 runs (10 atoms, 392 k-points, spin-polarised): from 20 s (bands at 74 k-points) to 62 s (bands at 320 k-points) on 16 vCPUs, summing to 3.5 min.", "BoltzTraP2, band interpolation and Boltzmann transport (10 atoms, 9 bands, 143 irreducible k-points): 9 s on 4 vCPUs (AMD EPYC).", "Together these used 56 vCPU-minutes."]}}